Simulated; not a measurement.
{"formula": "AuInGa4", "space_group": "C2/m", "property": "orbital make-up of the electronic states", "method": {"name": "r²SCAN, with Löwdin's projections of the states", "program": "our DFT code", "known_error": "In our tests on 61 crystals, our DFT code and VASP agreed within 0.05 eV on a centre and 1 point on a share nine times in ten, but another choice of orbitals often changes a share by 10 to 60% of itself, and typically moves a centre by 0.1 eV, or by 0.3 for an early metal's d and 0.7 for a metal's p."}, "notes": ["Our DFT code projects the states on free atoms' orbitals, made orthogonal by Löwdin's method, and our own script averages over energy, so counts and shares are approximate.", "A shell's centre is the mean energy of the middle 80% of its filled states, over all its element's atoms, and its marks are the means around their 10% and 90% points. Its count includes its share of the bonds, so a formally empty shell has one too.", "Energies are from the Fermi level, and states are counted down to −12 eV, or −17 for In 5s, In 5p, Ga 4s and Ga 4p. A shell may have gaps between its marks, so its centre is a mean and needn't be a level. Weight in a distant band can pull a mark far out, and the centre too.", "Densities of states are of both spins, and are converged to about 5%, except beside narrow peaks and in dips. Those at the Fermi level are averaged over about 0.1 eV, so beside a steep edge they take in its tail.", "The rest of the states lies in shells that aren't named, such as most elements' outer s, or in no orbital, as between the atoms. Most metals' empty p shells aren't projected on, so their neighbours' counts and shares take in part of that weight.", "These states are calculated without spin–orbit coupling, which would split Au 5d and In 5p."], "structure": {"cell": {"a": 14.444, "b": 5.345, "c": 6.313, "beta": 106.96}, "sites": [["Au", "4i", 0.1185, 0, 0.3434], ["In", "4i", 0.3105, 0, 0.6635], ["Ga", "4g", 0, 0.2566, 0], ["Ga", "4i", 0.2226, 0, 0.0514], ["Ga", "8j", 0.0984, 0.2569, 0.6928]], "relaxed_in": "r²SCAN", "starting_structure": "a calculated one from the Alexandria database"}, "values": {"filled_shells": {"Au 5d": {"electrons_per_atom": 9.5, "centre_eV": -5.45, "lower_mark_eV": -6.5, "upper_mark_eV": -3.9}, "In 5s": {"electrons_per_atom": 1.3, "centre_eV": -4.62, "lower_mark_eV": -8.7, "upper_mark_eV": -0.8}, "In 5p": {"electrons_per_atom": 1.6, "centre_eV": -4.25, "lower_mark_eV": -9.1, "upper_mark_eV": -0.6}, "Ga 4s": {"electrons_per_atom": 1.2, "centre_eV": -5.75, "lower_mark_eV": -9.9, "upper_mark_eV": -1.3}, "Ga 4p": {"electrons_per_atom": 1.9, "centre_eV": -3.98, "lower_mark_eV": -8.7, "upper_mark_eV": -0.6}}, "states_at_the_fermi_level_per_eV_per_atom": 0.38, "mean_states_per_eV_per_atom_in_ranges_from_the_fermi_level": {"−1.5 to 0 eV": 0.37, "−0.3 to 0 eV": 0.39, "0 to 0.3 eV": 0.32, "0 to 1.5 eV": 0.35}, "shares_at_the_fermi_level_percent": {"Ga 4p": 54, "Ga 4s": 17, "In 5p": 12, "In 5s": 7, "Au 5d": 4, "the rest": 6}, "states_at_the_fermi_level_per_eV_per_atom_of_its_element": {"Au 5d": 0.096, "In 5s": 0.17, "In 5p": 0.27, "Ga 4s": 0.098, "Ga 4p": 0.31}}, "ground_state": {"method": "r²SCAN", "program": "our DFT code", "energy_above_hull_meV_per_atom": 114, "magnetic_order": "none"}, "notes_on_the_results": {"notes": ["Within 1.5 eV of the Fermi level the density of states, per eV and atom and averaged over about 0.1 eV, is highest (0.40) at +1.45 eV. Within 1.5 eV of the Fermi level it is lowest (0.30) at +0.25 eV."]}, "run_times": {"this_property": ["Our DFT code, r²SCAN single point with density of states (12 atoms, 294 k-points, 1,859-point k-mesh for the density of states): 44 s on 16 vCPUs (AMD EPYC)."]}}